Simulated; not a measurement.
{"formula": "CaY2In", "space_group": "P4/mmm", "property": "relaxed structure and formation energy", "method": {"name": "r²SCAN", "program": "dft", "known_error": "On alloys and other crystals with few anions or none in our tests, it missed measured formation enthalpies by 0.05 eV per atom and volumes by 1.5% on average. Its competing phases and elements may have used any of our builds. Put on one zero, their energies agreed within 0.13 meV per atom in nine of ten, but about one magnetic run in fifty ended in another state."}, "notes": ["A learned potential took the relaxation's first steps, and DFT finished it. No distortion of lower symmetry was looked for, except any that an order of spins or orbitals brings, so the crystal may be unstable against one.", "The hull is built from a list of measured and predicted phases of these elements, in the same method. Most of those were relaxed by a learned potential and then loosely by DFT, which in a few left the potential's cell as it was.", "In our tests the cohesive energies of 22 transition metals missed by 0.4 eV per atom on average, and a compound carries its elements' errors in proportion.", "The states at the Fermi level are averaged over about 0.1 eV.", "The formation energy is relative to fcc Ca, hcp Y (ferromagnetic in r²SCAN, unlike the real metal; the moments lower that metal by about 40 meV per Y atom) and tetragonal In.", "Our list of phases has no other structure of this formula, so none was compared."], "caution": "Some of these results are doubtful; see the notes after them.", "structure": {"cell": {"a": 4.979, "c": 4.796}, "sites": [["Ca", "1a", 0, 0, 0], ["Y", "2e", 0, 0.5, 0.5], ["In", "1c", 0.5, 0.5, 0]], "relaxed_in": "r²SCAN", "before_relaxation": {"source": "a calculated one from the Alexandria database", "space_group": "P4/mmm", "cell": {"a": 4.963, "c": 4.822}, "sites": [["Ca", "1a", 0, 0, 0], ["Y", "2e", 0, 0.5, 0.5], ["In", "1c", 0.5, 0.5, 0]]}}, "values": {"formation_energy_eV_per_atom": -0.294, "energy_above_hull_meV_per_atom": 90, "cohesive_energy_eV_per_atom": 3.47, "band_gap_eV": 0.0, "states_at_fermi_level_per_eV_per_atom": 0.58, "unenhanced_sommerfeld_coefficient_mJ_per_K2_per_mol_of_atoms": 1.36, "density_g_per_cm3": 4.65, "volume_Å3_per_atom": 29.72, "magnetic_order": "antiferromagnetic", "kind_of_order_is_decided_in_this_method": false, "net_moment_μB_per_formula_unit": 0.0, "dimensions_of_bonding": 3, "is_polar": false, "nearest_neighbours_Å": {"Ca–Y": 3.46, "Y–In": 3.46}, "neighbours": {"Ca": "8 Y at 3.46 Å and 4 In at 3.52 Å [cuboctahedron]", "Y": "4 Ca at 3.46 Å, 4 In at 3.46 Å and 4 Y at 3.52 Å [cuboctahedron]", "In": "8 Y at 3.46 Å and 4 Ca at 3.52 Å [cuboctahedron]"}, "lowest_mixture_of_other_formulas": [{"formula": "CaYIn", "space_group": "P6_3/mmc", "share_of_atoms": 0.75, "formation_energy_eV_per_atom": -0.513, "structure_is_from": "OQMD"}, {"formula": "Y", "share_of_atoms": 0.25}], "energy_above_that_mixture_meV_per_atom": 90}, "notes_on_the_results": {"notes": ["The magnetic order is undecided, since the lowest states are too close to rank with confidence. DFT often gives a metal weak moments that the real one lacks, so this one's may not be real."]}, "run_times": {"relaxation_and_ground_state": ["The learned potential PET-MAD, first guess at the structure, which DFT may not use (4 atoms): 13 s on 4 vCPUs (AMD EPYC).", "r²SCAN single point, 10 runs: from 6 s (4 atoms, 250 k-points, light settings) to 24 s (8 atoms, 128 k-points, spin-polarised, light settings) on 4 vCPUs (AMD EPYC), summing to 1.8 min.", "r²SCAN single point (8 atoms, 968 k-points, spin-polarised): 13 s on 16 vCPUs (AMD EPYC).", "r²SCAN relaxation (4 atoms, 320 k-points, spin-polarised, 5 steps): 19 s on 4 vCPUs (AMD EPYC).", "r²SCAN relaxation, 2 runs (4 atoms, spin-polarised, 4 steps): 17 s (1,936 k-points) and 18 s (1,764 k-points) on 16 vCPUs (AMD EPYC).", "r²SCAN single point with band energies (8 atoms, 968 k-points, bands at 123 k-points, spin-polarised): 17 s on 16 vCPUs (AMD EPYC).", "Together these used 26 vCPU-minutes."]}}